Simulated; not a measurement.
{"formula": "Cu3HfS4", "space_group": "Amm2", "property": "electric field gradients and quadrupole couplings", "method": {"name": "r²SCAN", "program": "dft", "known_error": "In our tests on 74 crystals, 83 quadrupole couplings of various elements lay typically 10% from the measured ones, and within 25% four times in five, though small ones can be far off."}, "notes": ["The gradients are for atoms at rest. Vzz is the tensor's principal value of largest size. A coupling is the size of eQVzz/h, for the isotope's tabulated quadrupole moment Q (Stone, IAEA, INDC(NDS)-0833, 2021). A site's number counts its element's sites in the structure's order.", "Spin–orbit coupling is left out, which can move the gradients at and beside Hf. In our tests it moved some heavy elements' by next to nothing, and Bi's in Bi₂Se₃ by over half."], "caution": "Some of these results are doubtful; see the notes after them.", "structure": {"cell": {"a": 3.723, "b": 8.407, "c": 9.138}, "sites": [["Cu", "2a", 0, 0, 0], ["Cu", "4e", 0.5, 0.2095, 0.2969], ["Hf", "2a", 0, 0, 0.6523], ["S", "2b", 0.5, 0, 0.4617], ["S", "2b", 0.5, 0, 0.858], ["S", "4d", 0, 0.2042, 0.1605]], "relaxed_in": "r²SCAN", "starting_structure": "a calculated one from the Alexandria database"}, "values": {"sites": {"Cu1": {"Vzz_1e21_V_per_m2": 2.57, "asymmetry": 0.91, "Vzz_axis": "along a", "isotope": "63Cu", "quadrupole_coupling_size_MHz": 13.7, "highest_NQR_line_MHz": 7.71}, "Cu2": {"Vzz_1e21_V_per_m2": 3.9, "asymmetry": 0.15, "Vzz_axis": "at 70° to its shortest bond (to S)", "isotope": "63Cu", "quadrupole_coupling_size_MHz": 20.7, "highest_NQR_line_MHz": 10.4}, "Hf": {"Vzz_1e21_V_per_m2": -21.8, "asymmetry": 0.14, "isotope": "177Hf", "quadrupole_coupling_size_MHz": 1778, "highest_NQR_line_MHz": 380}, "S1": {"Vzz_1e21_V_per_m2": 2.13, "asymmetry": 0.88, "isotope": "33S", "quadrupole_coupling_size_MHz": 3.57, "highest_NQR_line_MHz": 2.01}, "S2": {"Vzz_1e21_V_per_m2": -2.2, "asymmetry": 0.5, "isotope": "33S", "quadrupole_coupling_size_MHz": 3.69, "highest_NQR_line_MHz": 1.92}, "S3": {"Vzz_1e21_V_per_m2": -5.13, "asymmetry": 0.26, "isotope": "33S", "quadrupole_coupling_size_MHz": 8.6, "highest_NQR_line_MHz": 4.35}}}, "ground_state": {"method": "r²SCAN", "program": "dft", "energy_above_hull_meV_per_atom": 43, "magnetic_order": "none"}, "notes_on_the_results": {"notes": ["By Löwdin's projections, Cu1's d orbitals hold 9.71 electrons, and dxy + dx²−y² − (dxz + dyz)/2 − dz² is +0.02, with z along the axis of Vzz; Cu2's d orbitals hold 9.69 electrons, and dxy + dx²−y² − (dxz + dyz)/2 − dz² is −0.04, with z along the axis of Vzz. These counts move charge from anions to cations, so they compare only between sites with like neighbours, and to about 0.03 electron. A positive imbalance makes Vzz more positive, but uneven p orbitals, which aren't counted, often outweigh it.", "At Hf, S1, S2 and S3, a coarser mesh of k-points may change the gradient by up to a quarter, or by 0.04 × 10²¹ V/m² where it is small.", "Where the asymmetry is near 1, Vzz's sign and axis say little."]}, "run_times": {"this_property": ["r²SCAN single point with electric field gradients, 2 runs (8 atoms): 24 s (1,300 k-points) and 45 s (2,940 k-points) on 16 vCPUs (AMD EPYC).", "r²SCAN single point (8 atoms, 640 k-points): 62 s on 4 vCPUs (AMD EPYC).", "Together these used 23 vCPU-minutes."]}}